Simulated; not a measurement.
{"formula": "ZrPdSi", "space_group": "Pnma", "property": "band gap", "method": {"name": "HSE06, without phonons or spin–orbit coupling", "program": "dft", "known_error": "In our tests HSE06 closed several narrow gaps, of up to 0.3 eV, and an optical one of 0.75 eV. A zero can also be false where the real crystal has a lower symmetry."}, "values": {"band_gap_eV": 0.0}, "structure": {"cell": {"a": 6.637, "b": 3.898, "c": 7.614}, "sites": [["Zr", "4c", 0.026, 0.25, 0.1807], ["Pd", "4c", 0.1427, 0.25, 0.5616], ["Si", "4c", 0.2613, 0.25, 0.8774]], "relaxed_in": "r²SCAN", "starting_structure": "a calculated one from the Materials Project"}, "ground_state": {"method": "r²SCAN", "program": "dft", "energy_above_hull_meV_per_atom": 0, "band_gap_eV": 0.0, "magnetic_order": "none"}, "notes_on_the_results": {"notes": ["The valence and conduction bands overlap, by at least 0.38 eV."]}, "run_times": {"this_property": ["HSE06 single point with band energies (12 atoms, 72 k-points, bands at 10 k-points): 2.3 min on 16 vCPUs (AMD EPYC)."]}}